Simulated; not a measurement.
{"formula": "Mg3B7O13S", "space_group": "I-4c2", "property": "relaxed structure and formation energy", "method": {"name": "r²SCAN", "program": "dft", "known_error": "On oxides and halides in our tests, it missed measured formation enthalpies by 0.07 eV per atom and volumes by 1% on average. Its competing phases and elements may have used any of our builds. Put on one zero, their energies agreed within 0.13 meV per atom in nine of ten, but about one magnetic run in fifty ended in another state."}, "notes": ["A learned potential took the relaxation's first steps, and DFT finished it. No distortion of lower symmetry was looked for, except any that an order of spins or orbitals brings, so the crystal may be unstable against one.", "The hull is built from a list of measured and predicted phases of these elements, in the same method. Most of those were relaxed by a learned potential and then loosely by DFT, which in a few left the potential's cell as it was.", "A label such as Mg1 counts that element's sites, in the structure's order.", "Our list of phases has no other structure of this formula, so none was compared.", "Where the moments lie on non-metals, the gap in r²SCAN can be far narrower than a hybrid functional's.", "r²SCAN can choose the wrong magnetic order, or give one to a crystal that really has none."], "caution": "Some of these results are doubtful; see the notes after them.", "structure": {"cell": {"a": 8.525, "c": 12.045}, "sites": [["Mg", "4b", 0, 0, 0], ["Mg", "8e", 0.2205, 0.2205, 0.25], ["B", "4c", 0, 0.5, 0.25], ["B", "8h", 0.249, 0.749, 0], ["B", "16i", 0.0018, 0.339, 0.9197], ["O", "4d", 0, 0.5, 0], ["O", "16i", 0.0798, 0.3818, 0.8187], ["O", "16i", 0.0839, 0.2212, 0.9804], ["O", "16i", 0.1591, 0.2996, 0.4021], ["S", "4a", 0, 0, 0.25]], "relaxed_in": "r²SCAN", "before_relaxation": {"source": "a calculated one from the Open Quantum Materials Database", "space_group": "F-43c", "cell": {"a": 12.035}, "sites": [["Mg", "24c", 0, 0.25, 0.25], ["B", "24d", 0.25, 0, 0], ["B", "32e", 0.0805, 0.0805, 0.0805], ["O", "8a", 0, 0, 0], ["O", "96h", 0.0193, 0.0986, 0.1808], ["S", "8b", 0.25, 0.25, 0.25]]}}, "values": {"formation_energy_eV_per_atom": -2.586, "energy_above_hull_meV_per_atom": 43, "cohesive_energy_eV_per_atom": 6.27, "band_gap_eV": 1.03, "gap_is_direct": false, "least_direct_gap_eV": 1.06, "density_g_per_cm3": 2.95, "volume_Å3_per_atom": 9.12, "magnetic_order": "ferromagnetic", "kind_of_order_is_decided_in_this_method": false, "net_moment_μB_per_formula_unit": 1.0, "dimensions_of_bonding": 3, "is_polar": false, "nearest_neighbours_Å": {"B–O": 1.43, "Mg–O": 2.02, "Mg–S": 2.66}, "neighbours": {"Mg1": "4 O at 2.03 Å and 2 S at 3.01 Å [MgO₄S₂ octahedron, uneven bonds, angles 83 to 97°]", "Mg2": "4 O (2 at 2.02 and 2 at 2.08 Å) and 1 S at 2.66 Å", "B1 and B2": "4 O at 1.46 to 1.47 Å", "B3": "4 O (3 at 1.43 and 1 at 1.68 Å)", "O1": "4 B at 1.68 Å", "O2, O3 and O4": "2 B at 1.43 to 1.47 Å (116 to 117° apart) and 1 Mg at 2.02 to 2.08 Å", "S": "4 Mg (2 at 2.66 and 2 at 3.01 Å, the nearest two 180° apart)"}, "shortest_distances_of_other_pairs_Å": {"Mg–B": 2.96}, "lowest_mixture_of_other_formulas": [{"formula": "MgB4O7", "space_group": "Pbca", "share_of_atoms": 0.5, "formation_energy_eV_per_atom": -2.694, "structure_is_from": "the Materials Project"}, {"formula": "Mg4B6O12S", "space_group": "I-43m", "share_of_atoms": 0.479, "formation_energy_eV_per_atom": -2.677, "structure_is_by_analogy": true}, {"formula": "S", "share_of_atoms": 0.021}], "energy_above_that_mixture_meV_per_atom": 43}, "notes_on_the_results": {"notes": ["The crystal's relaxation began in space group F-43c with 48 atoms in the primitive cell, and didn't keep that symmetry.", "Through its 4 O and 2 S, Mg1 shares corners with 6 Mg (Mg–S–Mg 90 to 180°) and 8 B. Through its 4 O and 1 S, Mg2 shares corners with 3 Mg (Mg–S–Mg 90 to 180°) and 8 B. Through their 4 O, B1 and B2 each share corners with 4 Mg and 4 B (B–O–B 116 to 117°). Through its 4 O, B3 shares corners with 3 Mg and 6 B (B–O–B 109 to 117°).", "The formation energy is relative to hcp Mg, α-rhombohedral B, O₂ molecules and orthorhombic S₈.", "The magnetic order is undecided, since the lowest states are too close to rank with confidence.", "The gap depends on the order: in r²SCAN and on the same k-points, another state, with opposed spins and no net moment, has a gap that is 0.10 eV wider.", "The band gap is indirect, from Γ to the zone-boundary point k = (0.5, 0.5, 0). Both edges of the gap belong to the minority spin. The least direct gap within one spin lies at the zone-boundary point k = (0.5, 0.5, 0). Here k is in the reciprocal axes of the conventional cell."]}, "run_times": {"relaxation_and_ground_state": ["The learned potential PET-MAD, first guess at the structure, which DFT may not use (48 atoms): 17 s on 4 vCPUs (AMD EPYC).", "r²SCAN single point, 2 runs (48 atoms): 17 s (4×4×4 k-mesh, light settings) and 23 s (3×3×3 k-mesh, spin-polarised) on 4 vCPUs (AMD EPYC).", "r²SCAN single point, 12 runs (spin-polarised): from 12 s (48 atoms, 4×4×4 k-mesh, light settings) to 98 s (96 atoms, 75 k-points) on 16 vCPUs (AMD EPYC), summing to 6.8 min.", "r²SCAN relaxation, 3 runs (spin-polarised): from 31 s (48 atoms, 6×6×6 k-mesh, 2 steps) to 82 s (96 atoms, 36 k-points, 8 steps) on 16 vCPUs (AMD EPYC), summing to 2.4 min.", "r²SCAN single point with band energies, 3 runs (48 atoms, 5×5×5 k-mesh, spin-polarised): from 39 s (bands at 15 k-points) to 47 s (bands at 37 k-points) on 16 vCPUs (AMD EPYC), summing to 2.2 min.", "Together these used 3.1 vCPU-hours."]}}